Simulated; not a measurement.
{"step": "Rh(EtCp)(chd)* + O* → Rh(EtCp)* + cyclo[CH(O)CHCH2CH2CHCH]*", "covered_by": "O*, 14 in the cell, or 7.9 a nm²", "abbreviations": {"EtCp": "ethylcyclopentadienyl, C7H9", "chd": "1,3-cyclohexadiene, C6H8"}, "face": "Rh(211)", "about": "Part of a network of reactions for the thermal atomic layer deposition of Rh on itself. The slab was cut from the crystal at rev-vdW-DF2's lattice (a = 3.811 Å), and is 8.4 Å thick, with its lowest 50% of atoms held. It has (111) terraces three atoms wide, between (100) steps. In rev-vdW-DF2's tests of this slab with Cl, CO and an adatom, a finer k-mesh than the energies' moved an energy of adsorption by up to 0.02 eV (1.3%), a wider cell (where the site was the same) by 0.006 eV (0.4%), and more held layers by 0.03 eV (1.7%), where the percentages are of those energies' mean size. The clean slab has no moment in rev-vdW-DF2, but r²SCAN+rVV10 has a magnetic state that is 2 meV an atom lower, which isn't used.", "method": "Plane-wave PAW DFT in our DFT code. rev-vdW-DF2 made the structures and vibrations, from starts that learned potentials proposed, and r²SCAN+rVV10, optB88-vdW and RPBE are single points on those structures. optB88-vdW is close kin to rev-vdW-DF2, so their agreement shows little. RPBE has no dispersion, so it binds large fragments too weakly, to the slab and to each other. A star marks what is adsorbed. Energies are electronic, with no zero-point energy unless they say so. PET-MAD ran with D3 dispersion. The slab is Rh120, with its lowest 60 atoms held, in a cell of 1.78 nm² by 27.5 Å, with a dipole correction. Its k-mesh is 2×2 shifted for structures and 2×2 shifted for energies, which are extrapolated from a Gaussian smearing of 0.2 eV. Each energy had a search for lower electronic states. rev-vdW-DF2's also tested for a magnet, and the other methods have spin only where it found one. In a bond or a structure the slab's atoms are marked (s) and the layer's (l), and z is from the slab's highest atom under the layer alone. Atoms count as bonded within 1.22 times the sum of their covalent radii plus 0.1 Å, and hollows of different stacking aren't told apart. Wavenumbers are with the slab held still, so by the reduced mass the stretch of a bond to one of its atoms is too low, by up to about half where that atom is much the lighter. The layer is held still too, so the stretch of a heavy atom's bond to one of its light atoms can be several times too low. The layer's copies are spectators, and whatever the equation names is added to them. Every structure has that same count, which stay whole on the slab but are arranged anew, and its energy is taken against the layer alone, as its own search arranged it, which needn't be the lowest way. What is added can squeeze the spectators into the rest of a small cell, which can cost more than on a wide face at this coverage. Only a metal atom that is added, bare or in a complex, may bond to spectators, and not if one of its ligands is their like. Any other bond to one counts as another species, and so as another step. Whether such a layer would form, or last at a process's temperature, isn't tested here. Each reactant and product is at its lowest found, in a cell of its own with the whole layer. But Rh(EtCp)(chd)* was sought by landing the free molecule, so a lower form may lie behind a barrier. A path may pass through such a form, and the values still count from the given one.", "the_layer_alone_in_rev-vdW-DF2": {"copies_by_their_bonds": {"O to 3 Rh": 13, "O to 2 Rh": 1}}, "search": "The learned potential PET-MAD began 64 scans, and refined the lowest. DFT tried 1 of its lowest paths, and a lower one may exist. Moves between sites, of the spectators too, are taken to be faster than the step.", "known_errors": ["Against 15 barriers of small molecules on Ru, Rh, Ir and NiAl, derived from measurements (three are those of functionals that match molecular beams, one of them RPBE), the mean absolute error was 0.41 eV (46% of the mean size) in rev-vdW-DF2, 0.50 (55%) in r²SCAN+rVV10, 0.35 (39%) in optB88-vdW and 0.16 (18%) in RPBE. On average rev-vdW-DF2 put the 7 from the gas 0.56 eV (77%) too low, the 5 splittings on the surface 0.29 eV (31%) too low and the 3 recombinations 0.28 eV (22%) too high. In rev-vdW-DF2, 29 differences between them of over 0.2 eV (0.87 on average) were 58% off, and 86% had the right sign. So rev-vdW-DF2 missed our pass mark (0.2 eV and 25%, with differences under 50% off and 85% right in sign). RPBE met it. Trends between faces are barely tested. No measured case had a halogen, a precursor or a large ligand, or was on Mo or a silicide.", "In all 26 whole reactions that were checked against tabulated enthalpies (of metal halides, carbonyls and RuO₄), all four methods put the way from the gaseous precursor to the film too far uphill, by a mean 1.6 to 1.9 eV a molecule (47% to 57% of the mean size). Their spread doesn't show this error, and how it's shared among the steps is unknown.", "That check is of clean faces. Among spectators only two values were checked, water's binding among O on Ru and CO's barrier to burning among O on Rh (with 0.44 of a layer, against the measured 0.5), and the mean absolute error was 0.18 eV (20% of the mean size) in rev-vdW-DF2, 0.33 (37%) in r²SCAN+rVV10, 0.18 (21%) in optB88-vdW and 0.27 (30%) in RPBE. These are too few for a pass.", "A lower arrangement may exist. A fragment that is no step's reactant has seldom had such a start.", "Of 161 random states and tops on covered faces, a search twice as long from another seed found one lower by over 0.1 eV for 29 (18%), by 1.12 eV at most, and only a higher one for 25. It found one for 1 of the 2 that had none.", "In 14 random cases with no spin in the narrower cells, VASP's r²SCAN+rVV10 gave the saddles' heights over their two ends within 0.008 eV of this program's on average (1.0% of their mean size), and 0.04 eV at worst."], "outcome": "The top is a saddle that was converged on DFT's forces, with a negative curvature along its mode. DFT relaxations from its two sides gave the structures before and after it. Those could stop at 0.05 eV/Å, so either may be a shelf and no true minimum. It's the highest point of a path of several stages, not all of which DFT followed.", "top_above_the_reactants_eV": {"covered": {"r²SCAN+rVV10": 3.01, "optB88-vdW": 2.92, "RPBE": 2.98}}, "rates": {"about": "By transition-state theory, at kT/h over the highest in free energy of the top and the two sides, with no tunnelling, diffusion or count of equivalent paths. Where two fragments meet, a constant is per site, and is to be multiplied by both coverages. The adsorbate's atoms vibrate harmonically on a rigid slab, with imaginary modes and those under 50 cm⁻¹ raised to that, which understates the entropy of what is loosely bound. They leave out the layer's own vibrations and the entropy of its arrangements. The products apart have no energy here, so no rise to them is counted.", "°C": [200, 300, 400], "forward": {"rev-vdW-DF2_zero_point_change_to_the_top_eV": -0.1, "rev-vdW-DF2_prefactor_over_the_top_at_300_°C_per_s": "1.1e+13", "log10_rate_constant_per_s": {"rev-vdW-DF2": [-17.2, -11.9, -8.2], "r²SCAN+rVV10": [-18.1, -12.6, -8.8], "optB88-vdW": [-17.1, -11.8, -8.1], "RPBE": [-17.8, -12.3, -8.5], "range": [1.0, 0.8, 0.7], "range_without_RPBE": [1.0, 0.8, 0.7]}}}, "in_rev-vdW-DF2": {"apart": {"Rh(EtCp)(chd)*": "Rh to 3 Rh; C to 1 Rh (×3); Rh to a spectator's O", "O*": "O to 3 Rh"}, "along_the_path": {"before": {"eV_against_the_top_on_the_structures_mesh": -1.01, "parting_Rh1–C22_Å": 2.05, "forming_C20–O32_Å": 2.85, "bonded": "Rh to 2 Rh; C to 1 Rh (×3); H to 1 Rh; O to 2 Rh"}, "top": {"eV_against_the_top_on_the_structures_mesh": 0.0, "parting_Rh1–C22_Å": 2.08, "forming_C20–O32_Å": 2.13, "bonded": "Rh to 2 Rh; C to 1 Rh (×3); H to 1 Rh; O to 2 Rh"}, "after": {"eV_against_the_top_on_the_structures_mesh": -0.82, "parting_Rh1–C22_Å": 2.1, "forming_C20–O32_Å": 1.44, "bonded": "Rh to 2 Rh; C to 1 Rh (×3); H to 1 Rh; O to 2 Rh"}}, "at_the_top": {"bonds_to_the_slab_Å": {"Rh1–Rh(s)": [2.62, 2.63], "C18–Rh(s)": [2.27], "C22–Rh(s)": [2.45], "H23–Rh(s)": [1.79], "C30–Rh(s)": [2.16], "O32–Rh(s)": [1.93, 1.96]}, "own_bonds_Å": {"C2–C6": 1.53, "Rh1–C9": 2.21, "C6–C9": 1.5, "Rh1–C10": 2.17, "C9–C10": 1.45, "Rh1–C12": 2.16, "C10–C12": 1.43, "Rh1–C14": 2.19, "C12–C14": 1.45, "Rh1–C16": 2.26, "C9–C16": 1.44, "C14–C16": 1.42, "C18–C20": 1.42, "Rh1–C22": 2.08, "C20–C22": 1.49, "C22–H23": 1.2, "C22–C24": 1.54, "C24–C27": 1.53, "C18–C30": 1.49, "C27–C30": 1.53}, "bader_charge_e": -0.2, "bader_charges_e": {"Rh1": 0.45, "C2": 0.04, "C6": 0.07, "C9": -0.06, "C10": -0.09, "C12": -0.07, "C14": -0.06, "C16": -0.08, "C18": -0.11, "C20": 0.07, "C22": -0.17, "C24": 0.05, "C27": 0.02, "C30": -0.09, "O32": -0.72}, "work_function_eV": {"the_layer_alone": 5.82, "with_it": 4.67}, "wavenumbers_cm-1": "174i 35 57 68 77 94 103 122 133 161 164 180 216 221 234 250 269 317 344 347 385 394 421 436 445 488 540 548 565 574 624 713 747 756 799 805 815 823 846 856 876 879 887 905 910 957 965 966 999 1015 1019 1023 1037 1044 1056 1086 1139 1164 1183 1188 1223 1242 1243 1271 1283 1289 1324 1330 1345 1348 1368 1393 1402 1415 1424 1433 1446 1452 1480 1840 2788 2919 2922 2925 2950 2956 2958 2971 2987 3019 3029 3067 3130 3133 3145 3151", "to_the_nearest_spectators_Å": ["H15–O(l) 2.53", "H19–O(l) 2.71", "H5–O(l) 2.81"], "structure_Å": "Rh1 0.00 0.00 2.10; C2 -0.76 -4.03 3.76; H3 -1.53 -3.95 4.54; H4 -0.20 -4.97 3.92; H5 -1.26 -4.12 2.78; C6 0.20 -2.84 3.78; H7 0.76 -2.81 4.73; H8 0.95 -2.96 2.98; C9 -0.50 -1.52 3.62; C10 -0.10 -0.27 4.24; H11 0.75 -0.15 4.91; C12 -1.03 0.74 3.85; H13 -1.01 1.79 4.14; C14 -2.00 0.12 2.98; H15 -2.82 0.63 2.47; C16 -1.70 -1.26 2.88; H17 -2.25 -1.98 2.27; C18 3.99 1.66 1.27; H19 4.99 1.37 1.63; C20 2.95 0.76 1.61; H21 3.23 -0.17 2.12; C22 1.58 1.31 1.72; H23 1.56 1.79 0.63; C24 1.64 2.60 2.57; H25 2.09 2.36 3.55; H26 0.62 2.97 2.76; C27 2.44 3.67 1.82; H28 2.69 4.52 2.48; H29 1.78 4.09 1.04; C30 3.73 3.13 1.20; H31 4.61 3.66 1.59; O32 2.40 -0.78 0.23; Rh(s) 0.02 1.33 -0.16; Rh(s) 0.57 -1.23 -0.16; Rh(s) 4.45 1.18 -0.90; Rh(s) 3.86 3.68 -0.88; Rh(s) 2.63 -0.65 -1.71; O(l) -3.38 0.47 0.01; O(l) 6.05 -0.99 0.84; O(l) 0.21 -5.49 0.81"}}, "notes": ["Some of the clean face's values are from a cell of another width."], "doubts": ["Some of these results are doubtful; see the notes after them."], "notes_on_the_results": {"doubts": ["Rh(EtCp)(chd)* has a ring that lies on the surface, and holds its Rh by only one carbon, so it's well on the way to splitting.", "Rh(EtCp)(chd)* on the clean face has a ring that lies on the slab, and holds its Rh by only one carbon, so it's well on the way to splitting.", "Past the top the new bond has formed, but the products are still joined. DFT didn't follow the rest of the way, so the barrier may be too low."]}, "run_times": ["a search for a fragment's layers with the learned potential PET-MAD (160 atoms): 5,590 s on 16 vCPUs (Intel Xeon).", "anneals by molecular dynamics, and relaxations with a learned potential, and not DFT (134 atoms): 45 s on one shared H100.", "relaxations with a learned potential, and not DFT (134 atoms): 1 s on one shared H100.", "rev-vdW-DF2 relaxation of a slab in our DFT code, 5 runs (134 atoms): 206 to 1,100 s each on 16 vCPUs (AMD EPYC, Intel Xeon).", "rev-vdW-DF2 single point on a slab in our DFT code, with a search for lower electronic states, 4 runs (134 to 166 atoms): 84 to 1,128 s each on 16 vCPUs (AMD EPYC, Intel Xeon).", "a search for a fragment's poses with the learned potential PET-MAD (151 atoms): 2,870 s on 16 vCPUs (Intel Xeon).", "a search for a step's saddles with the learned potential PET-MAD, 2 runs (152 to 166 atoms): 3,260 to 7,991 s each on 16 vCPUs (Intel Xeon).", "a search for a fragment's poses among spectators with the learned potential PET-MAD (165 atoms): 2,346 s on 16 vCPUs (AMD EPYC).", "rev-vdW-DF2 search for a saddle and its ends in our DFT code, with the learned potential PET-MAD choosing the steps (166 atoms): 5,493 s on 16 vCPUs (Intel Xeon).", "r²SCAN+rVV10 single point on a slab in our DFT code, with a search for lower electronic states, 2 runs (134 to 166 atoms): 945 to 1,035 s each on 16 vCPUs (Intel Xeon).", "optB88-vdW single point on a slab in our DFT code, with a search for lower electronic states, 2 runs (134 to 166 atoms): 98 to 230 s each on 16 vCPUs (AMD EPYC, Intel Xeon).", "RPBE single point on a slab in our DFT code, with a search for lower electronic states, 2 runs (134 to 166 atoms): 69 to 88 s each on 16 vCPUs (AMD EPYC).", "rev-vdW-DF2 force constants of an adsorbate by finite differences in our DFT code, 6 runs (166 atoms): 2,044 to 5,116 s each on 16 vCPUs (AMD EPYC, Intel Xeon)."]}